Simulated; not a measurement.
{"step": "Ni(tmeda)Cl2* + AlI3* → Ni(tmeda)Cl* + AlClI3*", "abbreviations": {"tmeda": "tetramethylethylenediamine, C6H16N2"}, "face": "NiAl(110)", "about": "Part of a network of reactions for the thermal atomic layer deposition of NiAl on itself. The slab was cut from the crystal at rev-vdW-DF2's lattice (a = 2.881 Å), and is 6.2 Å thick, with its lowest 50% of atoms held and Al and Ni outermost. In rev-vdW-DF2 it had the lowest surface energy of 8 endings of 5 low-index faces that aren't polar, each in its smallest cell, at chemical potentials midway between those of the film's equilibria with its two neighbouring solids. In rev-vdW-DF2's tests of this slab with Cl, CO and an adatom, a finer k-mesh than the energies' moved an energy of adsorption by up to 0.02 eV (1.2%), a wider cell (where the site was the same) by 0.01 eV (1.1%), and more held layers by 0.04 eV (2.9%), where the percentages are of those energies' mean size.", "method": "Plane-wave PAW DFT in our DFT code. rev-vdW-DF2 made the structures and vibrations, from starts that learned potentials proposed, and r²SCAN+rVV10, optB88-vdW and RPBE are single points on those structures. optB88-vdW is close kin to rev-vdW-DF2, so their agreement shows little, and RPBE has no dispersion, so it binds large fragments too weakly. A star marks what is adsorbed. Each fragment is alone in its cell on a clean face, where a film that grows is crowded and rough. Energies are electronic, with no zero-point energy unless they say so. The slab is Al56Ni56, with its lowest 56 atoms held, in a cell of 1.64 nm² by 27.5 Å, with a dipole correction. Its k-mesh is 2×2 shifted for structures and 3×3 for energies, which are extrapolated from a Gaussian smearing of 0.2 eV. Each energy had a search for lower electronic states. rev-vdW-DF2's also tested for a magnet, and the other methods have spin only where it found one. Wavenumbers are with the slab held still, so by the reduced mass the stretch of a bond to one of its atoms is too low, by up to about half where that atom is much the lighter. Reactants and products are each at their lowest found, and apart, from runs that aren't among those timed here. For a metal complex that any cycle doses, a whole silane, H2, O2, O3 and N2O, that is only among the forms in which it lands from the gas. Atoms count as bonded within 1.22 times the sum of their covalent radii plus 0.1 Å, and hollows of different stacking aren't told apart.", "search": "The learned potential PET-MAD began 36 scans and 80 guesses with the bonds half made, and refined the lowest, which it also tried at 24 other places. Another learned potential climbed from 32 copies of the lowest tops. DFT tried 2 of the lowest paths, and a lower one may exist. Moves between sites and conformers are taken to be faster than the step. One calculator jumped between all these structures, which is the likely cause of any warning on its trajectory's energy.", "known_errors": ["Against 15 barriers of small molecules on Ru, Rh, Ir and NiAl, derived from measurements (three are those of functionals that match molecular beams, one of them RPBE), the mean absolute error was 0.41 eV (46% of the mean size) in rev-vdW-DF2, 0.50 (55%) in r²SCAN+rVV10, 0.35 (39%) in optB88-vdW and 0.16 (18%) in RPBE. On average rev-vdW-DF2 put the 7 from the gas 0.56 eV (77%) too low, the 5 splittings on the surface 0.29 eV (31%) too low and the 3 recombinations 0.28 eV (22%) too high. In rev-vdW-DF2, 29 differences between them of over 0.2 eV (0.87 on average) were 58% off, and 86% had the right sign. So rev-vdW-DF2 missed our pass mark (0.2 eV and 25%, with differences under 50% off and 85% right in sign). RPBE met it. Trends between faces are barely tested. No measured case had a halogen, a precursor or a large ligand, or was on Mo or a silicide.", "In all 26 whole reactions that were checked against tabulated enthalpies (of metal halides, carbonyls and RuO₄), all four methods put the way from the gaseous precursor to the film too far uphill, by a mean 1.6 to 1.9 eV a molecule (47% to 57% of the mean size). Their spread doesn't show this error, and how it's shared among the steps is unknown.", "A random 162 steps were searched again on PET-MAD alone, about three times as hard and from another seed. In rev-vdW-DF2 its top was over 0.1 eV lower (about 14% of a typical barrier) in 24, and that much higher in 11. Only 10 of the lower ones were converged saddles that lead to the products, and those were at most 0.5 eV lower.", "As a test of the program alone, VASP made r²SCAN+rVV10 single points on the same structures for 1099 steps of smaller fragments without spin. Its barriers differed from our DFT code's by a mean 0.004 eV (0.6% of their mean size), and by at most 0.03."], "outcome": "The top is a saddle that was converged on DFT's forces, with a negative curvature along its mode. DFT relaxations from its two sides gave the structures before and after it. Those could stop at 0.05 eV/Å, so either may be a shelf and no true minimum. The saddle's mode hardly changes the reacting Ni–Cl or Cl–Al distance, so it's mainly another motion, such as a turn, a slide or an approach to the slab.", "top_above_the_reactants_eV": {"rev-vdW-DF2": -0.07, "r²SCAN+rVV10": -0.12, "optB88-vdW": -0.07, "RPBE": 0.38, "range": "0.50 eV, 312% of their mean size (0.05 eV without RPBE)"}, "reaction_energy_eV": {"rev-vdW-DF2": -1.44, "r²SCAN+rVV10": -1.3, "optB88-vdW": -1.25, "RPBE": -0.88, "range": "0.56 eV, 46% of their mean size (0.19 eV without RPBE)", "signs": "agree"}, "rates": {"about": "By transition-state theory, at kT/h over the highest in free energy of the top and the two sides, with no tunnelling, diffusion or count of equivalent paths. Where two fragments meet, a constant is per site, and is to be multiplied by both coverages. The adsorbate's atoms vibrate harmonically on a rigid slab, with imaginary modes and those under 50 cm⁻¹ raised to that, which understates the entropy of what is loosely bound.", "°C": [200, 300, 400], "forward": {"rev-vdW-DF2_zero_point_change_to_the_top_eV": -0.01, "rev-vdW-DF2_prefactor_over_the_top_at_300_°C_per_s": "1.7e+12", "log10_rate_constant_per_s": {"rev-vdW-DF2": [13.0, 12.9, 12.9], "r²SCAN+rVV10": [13.0, 13.1, 13.1], "optB88-vdW": [13.0, 12.9, 12.9], "RPBE": [8.3, 9.0, 9.5], "range": [4.7, 4.1, 3.6], "range_without_RPBE": [0.0, 0.2, 0.2]}}, "backward": {"rev-vdW-DF2_zero_point_change_to_the_top_eV": -0.01, "rev-vdW-DF2_prefactor_over_the_top_at_300_°C_per_s": "6.7e+12", "log10_rate_constant_per_s": {"rev-vdW-DF2": [-1.8, 0.9, 2.7], "r²SCAN+rVV10": [-0.3, 2.2, 4.0], "optB88-vdW": [0.2, 2.5, 4.1], "RPBE": [-0.5, 1.8, 3.5], "range": [2.0, 1.6, 1.4], "range_without_RPBE": [2.0, 1.6, 1.4]}}}, "in_rev-vdW-DF2": {"apart": {"Ni(tmeda)Cl2*": "Cl to 1 Al and 1 Ni; Cl to 1 Al", "AlI3*": "Al to 2 Al and 1 Ni; I to 1 Al (×2); I to 1 Ni", "AlClI3*": "Al to 2 Al and 2 Ni; I to 2 Al and 2 Ni (×2); I to 1 Al", "Ni(tmeda)Cl*": "Ni to 2 Al and 2 Ni; N to 1 Al; Cl to 1 Ni"}, "along_the_path": {"before": {"eV_against_the_top_on_the_structures_mesh": -0.03, "parting_Ni1–Cl27_Å": 2.41, "forming_Cl27–Al28_Å": 3.52, "bonded": "Ni to 1 Al; Cl to 1 Al and 1 Ni (×2); Al to 1 Al and 1 Ni; I to 1 Al and 1 Ni; I to 1 Ni"}, "top": {"eV_against_the_top_on_the_structures_mesh": 0.0, "parting_Ni1–Cl27_Å": 2.41, "forming_Cl27–Al28_Å": 3.5, "bonded": "Ni to 1 Al; Cl to 1 Al and 1 Ni (×2); Al to 2 Al and 1 Ni; I to 1 Al and 1 Ni"}, "after": {"eV_against_the_top_on_the_structures_mesh": -1.5, "parting_Ni1–Cl27_Å": 5.4, "forming_Cl27–Al28_Å": 2.28, "bonded": "Ni to 2 Al and 1 Ni; Cl to 1 Al and 1 Ni; Cl to 1 Al; Al to 1 Al and 1 Ni; I to 2 Al and 2 Ni; I to 1 Al"}}, "at_the_top": {"bonds_to_the_slab_Å": {"Ni1–Al(s)": [2.85], "Cl26–Ni(s)": [2.37], "Cl26–Al(s)": [2.6], "Cl27–Ni(s)": [2.44], "Cl27–Al(s)": [2.47], "Al28–Ni(s)": [2.3], "Al28–Al(s)": [3.14, 3.15], "I29–Ni(s)": [2.71], "I29–Al(s)": [2.98]}, "own_bonds_Å": {"Ni1–N6": 2.16, "C2–N6": 1.48, "N6–C7": 1.48, "N6–C11": 1.48, "C11–C14": 1.51, "Ni1–N17": 2.09, "C14–N17": 1.48, "N17–C18": 1.49, "N17–C22": 1.48, "Ni1–Cl26": 2.27, "Ni1–Cl27": 2.41, "Al28–I29": 3.02, "Al28–I30": 2.64, "Al28–I31": 2.57}, "bader_charge_e": -0.73, "bader_charges_e": {"Ni1": 0.56, "C2": 0.28, "N6": -0.94, "C7": 0.31, "C11": 0.31, "C14": 0.3, "N17": -0.94, "C18": 0.28, "C22": 0.29, "Cl26": -0.65, "Cl27": -0.7, "Al28": 1.76, "I29": -0.52, "I30": -0.66, "I31": -0.72}, "work_function_eV": {"clean": 4.87, "with_it": 3.9}, "d_band_centre_of_the_bonded_atoms_when_clean_eV": -1.54, "moment_of_the_cell_μB": 1.04, "largest_move_of_a_slab_atom_Å": 0.13, "wavenumbers_cm-1": "6i 18 30 31 39 43 51 51 55 57 61 68 76 84 95 97 115 118 134 146 164 172 193 194 205 212 221 249 256 272 289 293 297 306 347 372 390 431 446 462 477 587 762 789 922 936 983 996 1000 1028 1050 1077 1081 1107 1143 1167 1192 1220 1224 1264 1270 1336 1369 1387 1391 1410 1415 1417 1420 1424 1431 1439 1444 1445 1447 1452 1464 2878 2892 2896 2900 2906 2918 2965 2975 2982 2998 3003 3009 3020 3040 3046 3053", "structure_Å": "Ni1 0.00 0.00 2.75; C2 2.29 -1.93 3.19; H3 1.62 -2.69 2.76; H4 3.04 -2.43 3.84; H5 2.80 -1.42 2.36; N6 1.52 -0.94 3.97; C7 2.46 0.02 4.57; H8 3.08 0.47 3.78; H9 1.91 0.82 5.09; H10 3.13 -0.49 5.29; C11 0.77 -1.64 5.05; H12 1.39 -2.45 5.47; H13 0.59 -0.92 5.86; C14 -0.53 -2.18 4.52; H15 -1.10 -2.69 5.33; H16 -0.35 -2.93 3.73; N17 -1.35 -1.09 3.93; C18 -1.81 -0.15 4.97; H19 -2.53 0.55 4.53; H20 -2.30 -0.70 5.79; H21 -0.97 0.44 5.38; C22 -2.54 -1.69 3.30; H23 -3.12 -0.92 2.78; H24 -3.18 -2.18 4.06; H25 -2.22 -2.45 2.57; Cl26 1.40 1.62 1.99; Cl27 -1.83 1.39 2.02; Al28 -4.28 3.90 2.10; I29 -6.45 5.96 2.46; I30 -2.30 5.31 3.14; I31 -5.18 2.29 3.88; Al(s) 0.54 -0.62 0.02; Al(s) 2.97 1.11 -0.02; Ni(s) 0.61 2.04 -0.20; Al(s) -1.82 2.81 0.00; Ni(s) -1.83 0.24 -0.13; Al(s) -4.13 6.12 -0.11; Al(s) -6.52 4.38 -0.06; Ni(s) -4.17 3.61 -0.19; Ni(s) -6.52 6.90 -0.09"}}, "notes": ["Ni(tmeda)Cl2* is taken as it lands from the gas, with no full bond from its Ni to the slab. A form with one may be much lower, and may be the one in which it lands on another face.", "Whatever has over nine atoms other than H is in a wider cell than the rest. Each energy is taken against its own cell's clean slab.", "Past the top further bonds part, to give Ni(tmeda)* + AlClI2* + Cl* + I*, so the path doesn't end at the equation's products, and any backward rate follows only from detailed balance.", "In rev-vdW-DF2, r²SCAN+rVV10, optB88-vdW the top lies below the reactants or the products, so the barrier is only the rise to the higher of those."], "run_times": ["a search for a fragment's poses with the learned potential PET-MAD (139 atoms): 612 s on 16 vCPUs (AMD EPYC).", "a search for a step's saddles with the learned potential PET-MAD (143 atoms): 4,676 s on 16 vCPUs (AMD EPYC).", "rev-vdW-DF2 search for a saddle and its ends in our DFT code, with the learned potential PET-MAD choosing the steps, 2 runs (143 atoms): 3,563 to 3,642 s each on 16 vCPUs (AMD EPYC).", "rev-vdW-DF2 relaxation of a slab in our DFT code (112 atoms): 39 s on 16 vCPUs (AMD EPYC).", "rev-vdW-DF2 single point on a slab in our DFT code, with a search for lower electronic states, 2 runs (112 atoms): 33 to 406 s each on 16 vCPUs (AMD EPYC).", "r²SCAN+rVV10 single point on a slab in our DFT code, with a search for lower electronic states (112 atoms): 213 s on 16 vCPUs (AMD EPYC).", "optB88-vdW single point on a slab in our DFT code, with a search for lower electronic states (112 atoms): 73 s on 16 vCPUs (AMD EPYC).", "RPBE single point on a slab in our DFT code, with a search for lower electronic states (112 atoms): 48 s on 16 vCPUs (AMD EPYC).", "searches for saddles and their ends with a learned potential, and not DFT (143 atoms): 21 s on one shared H100.", "rev-vdW-DF2 single point on a slab in our DFT code, with a search for lower electronic states (143 atoms): 798 s on 32 vCPUs (AMD EPYC).", "r²SCAN+rVV10 single point on a slab in our DFT code, with a search for lower electronic states (143 atoms): 542 s on 32 vCPUs (Intel Xeon).", "optB88-vdW single point on a slab in our DFT code, with a search for lower electronic states (143 atoms): 286 s on 32 vCPUs (Intel Xeon).", "RPBE single point on a slab in our DFT code, with a search for lower electronic states (143 atoms): 302 s on 32 vCPUs (Intel Xeon).", "rev-vdW-DF2 force constants of an adsorbate by finite differences in our DFT code, 6 runs (143 atoms): 1,367 to 3,487 s each on 16 vCPUs (AMD EPYC, Intel Xeon)."]}